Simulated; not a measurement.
{"formula": "Sr3Ca2Al5Sn", "space_group": "P-6m2", "property": "relaxed structure and formation energy", "method": {"name": "r²SCAN", "program": "dft", "known_error": "On alloys and other crystals with few anions or none in our tests, it missed measured formation enthalpies by 0.05 eV per atom and volumes by 1.5% on average. Its competing phases and elements may have used any of our builds. Put on one zero, their energies agreed within 0.13 meV per atom in nine of ten, but about one magnetic run in fifty ended in another state."}, "notes": ["A learned potential took the relaxation's first steps, and DFT finished it. No distortion of lower symmetry was looked for, except any that an order of spins or orbitals brings, so the crystal may be unstable against one.", "The values with spin–orbit coupling rest on a further run, with no atom moved. All the others leave it out.", "The hull is built from a list of measured and predicted phases of these elements, in the same method. Most of those were relaxed by a learned potential and then loosely by DFT, which in a few left the potential's cell as it was.", "The states at the Fermi level are averaged over about 0.1 eV.", "A label such as Sr1 counts that element's sites, in the structure's order.", "The formation energy is relative to fcc Sr (ferromagnetic in r²SCAN, unlike the real metal; the moments lower that metal by about 8 meV per Sr atom), fcc Ca, fcc Al and grey Sn.", "Our list of phases has no other structure of this formula, so none was compared.", "r²SCAN puts grey tin, the reference for Sn, about 0.1 eV per atom too far below white tin, the metal (against the real difference in Mehl et al., arXiv:2010.07168). So a metal's formation energy can be about 0.1 eV too high for each Sn atom, as our fit to measured intermetallics also finds, with a wide scatter. That changes its energy above the hull only where elemental Sn is a competing phase."], "values": {"formation_energy_eV_per_atom": -0.392, "energy_above_hull_meV_per_atom": 61, "cohesive_energy_eV_per_atom": 3.19, "band_gap_eV": 0.0, "states_at_fermi_level_per_eV_per_atom": 0.37, "unenhanced_sommerfeld_coefficient_mJ_per_K2_per_mol_of_atoms": 0.87, "density_g_per_cm3": 3.26, "volume_Å3_per_atom": 27.65, "magnetic_order": "none", "formation_energy_with_spin_orbit_eV_per_atom": -0.392, "band_gap_with_spin_orbit_eV": 0.0, "states_at_fermi_level_with_spin_orbit_per_eV_per_atom": 0.37, "dimensions_of_bonding": 3, "is_polar": false, "nearest_neighbours_Å": {"Al–Al": 2.7, "Sr–Al": 3.25, "Sr–Sn": 3.31, "Ca–Al": 3.52}, "neighbours": {"Sr1": "2 Al at 3.25 Å, 3 Sn at 3.31 Å and 6 Ca at 3.90 Å", "Sr2": "9 Al (3 at 3.32 and 6 at 3.43 Å), 1 Sn at 3.46 Å, 3 Ca at 3.59 Å and 1 Sr at 3.78 Å", "Ca": "6 Al (3 at 3.52 and 3 at 3.66 Å), 6 Sr (3 at 3.59 and 3 at 3.90 Å), 3 Sn at 3.90 Å and 1 Ca at 4.12 Å", "Al1": "3 Al at 2.70 Å, 4 Sr (1 at 3.25 and 3 at 3.32 Å) and 3 Ca at 3.52 Å", "Al2": "6 Al (2 at 2.70, 2 at 2.78 and 2 at 2.95 Å), 4 Sr at 3.43 Å and 2 Ca at 3.66 Å [icosahedron]", "Sn": "5 Sr (3 at 3.31 and 2 at 3.46 Å) and 6 Ca at 3.90 Å"}, "lowest_mixture_of_other_formulas": [{"formula": "Sr7Al10", "space_group": "R-3m", "share_of_atoms": 0.386, "formation_energy_eV_per_atom": -0.29, "structure_is_by_analogy": true}, {"formula": "CaAl2", "space_group": "Fd-3m", "share_of_atoms": 0.341, "formation_energy_eV_per_atom": -0.363, "structure_is_from": "the Materials Project"}, {"formula": "SrCaSn", "space_group": "Pnma", "share_of_atoms": 0.204, "formation_energy_eV_per_atom": -0.808, "structure_is_from": "the Materials Project"}, {"formula": "Sr2Sn", "space_group": "Pnma", "share_of_atoms": 0.068, "formation_energy_eV_per_atom": -0.753, "structure_is_from": "the Materials Project"}], "energy_above_that_mixture_meV_per_atom": 61}, "structure": {"cell": {"a": 5.731, "c": 10.691}, "sites": [["Sr", "1a", 0, 0, 0], ["Sr", "2h", "1/3", "2/3", 0.3234], ["Ca", "2i", "2/3", "1/3", 0.1925], ["Al", "2g", 0, 0, 0.3037], ["Al", "3k", 0.8285, 0.1715, 0.5], ["Sn", "1c", "1/3", "2/3", 0]], "relaxed_in": "r²SCAN", "before_relaxation": {"source": "a calculated one from the Open Quantum Materials Database", "space_group": "P-6m2", "cell": {"a": 5.734, "c": 10.697}, "sites": [["Sr", "1a", 0, 0, 0], ["Sr", "2h", "1/3", "2/3", 0.3235], ["Ca", "2i", "2/3", "1/3", 0.1923], ["Al", "2g", 0, 0, 0.3017], ["Al", "3k", 0.8281, 0.1719, 0.5], ["Sn", "1c", "1/3", "2/3", 0]]}}, "notes_on_the_results": {"notes": ["No moments survive from a start with parallel spins."]}, "run_times": {"relaxation_and_ground_state": ["The learned potential PET-MAD, first guess at the structure, which DFT may not use (11 atoms): 15 s on 4 vCPUs (AMD EPYC).", "r²SCAN single point, 4 runs (11 atoms): from 10 s (144 k-points, light settings) to 29 s (405 k-points) on 4 vCPUs (AMD EPYC), summing to 76 s.", "r²SCAN relaxation, 2 runs (11 atoms): 9 s (405 k-points, 4 steps) and 15 s (196 k-points, 6 steps) on 16 vCPUs (AMD EPYC).", "r²SCAN single point with band energies (11 atoms, 196 k-points, bands at 76 k-points): 8 s on 16 vCPUs (AMD EPYC).", "r²SCAN single point with density of states (11 atoms, 75 k-points, 600-point k-mesh for the density of states): 20 s on 4 vCPUs (AMD EPYC).", "r²SCAN+SOC single point with density of states (11 atoms, 75 k-points, 600-point k-mesh for the density of states): 13 s on 16 vCPUs (AMD EPYC).", "Together these used 19 vCPU-minutes."]}}